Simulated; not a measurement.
{"formula": "ZnNiFe4O8", "space_group": "R3m", "property": "refractive index and optical absorption", "method": {"name": "r²SCAN+U by independent particles, moved to HSE06's gap, without excitons, local fields, phonons or spin–orbit coupling", "program": "dft", "known_error": "We have no test on magnets, and in our tests on 54 other crystals with direct gaps over 1.2 eV, it missed the refractive index measured below the gap by 3% on average."}, "notes": ["In a magnet one shift for all transitions is crude, and those within an ion's own shell, which colour many such crystals, are missing.", "The onsets share the error of HSE06's gap. In our tests on 44 magnetic insulators of 3d metals, HSE06 missed the measured gap, mostly an edge of absorption, by 0.7 eV on average, and was usually too wide.", "The remaining notes are on the crystal's structure and ground state.", "In our tests on oxides, the gap in r²SCAN with a U missed measured ones by 0.5 eV on average, and was about as often too wide as too narrow.", "r²SCAN+U can choose the wrong magnetic order, or give one to a crystal that really has none.", "With a U, an order of the d orbitals can distort a crystal far more than it really does."], "caution": "The crystal's structure or ground state is in some doubt; see the notes after the results.", "values": {"refractive_index_at_long_wavelengths": 2.18, "electronic_permittivity": 4.76, "refractive_index_at_589_nm": 2.29, "refractive_index_at_589_nm_by_polarisation": {"across c": 2.29, "along c": 2.31}, "abbe_number": null, "onset_of_direct_absorption_at_1_per_μm_eV": 2.98, "onset_above_band_gap_eV": 0.8, "onset_of_direct_absorption_at_10_per_μm_eV": 3.58, "direct_absorption_at_589_nm_per_μm": 0, "efficiency_of_an_ideal_solar_cell_0.5_μm_thick_by_direct_absorption_percent": 4.2}, "structure": {"cell": {"a": 5.955, "c": 14.742}, "sites": [["Zn", "3a", 0, 0, 0], ["Ni", "3a", 0, 0, 0.2526], ["Fe", "3a", 0, 0, 0.6242], ["Fe", "9b", 0.167, 0.833, 0.4586], ["O", "3a", 0, 0, 0.3871], ["O", "3a", 0, 0, 0.8654], ["O", "9b", 0.1532, 0.8468, 0.7109], ["O", "9b", 0.1782, 0.8218, 0.2043]], "relaxed_in": "r²SCAN+U (U = 2.4 eV on Ni and 2.5 eV on Fe)", "starting_structure": "a calculated one from the Materials Project"}, "ground_state": {"method": "r²SCAN+U", "program": "dft", "energy_above_hull_meV_per_atom": 61, "magnetic_order": "ferrimagnetic"}, "notes_on_the_results": {"notes": ["Every transition is moved up by 0.71 eV, which makes the least direct gap 2.60 eV, as in HSE06. The band gap in HSE06 is 2.19 eV, and without a phonon or the flip of a spin nothing is absorbed between the two.", "The transition across r²SCAN+U's least direct gap, at Γ, is weak: its Kane energy 2|p|²/m is 0.07 eV, as a mean over polarisations (0.11 across c and 0.00 along c). That is summed over the 2 transitions within about 0.03 eV of the lowest. The first transition at that point whose mean Kane energy is 1 eV or more lies 0.94 eV higher.", "Direct absorption that is under 1 per μm, but can still matter in a thick piece, begins at the least direct gap of 2.60 eV.", "Some polarisation reaches 1 per μm at 2.95 eV, and at 3.05 eV all of them do, a spread of 0.10 eV. By axis, it is first reached at 3.05 eV across c and 2.95 eV along c.", "Up to 10 eV, the mean ε₂, smoothed by 0.1 eV, has peaks of 4.7 at 4.4 eV, 6.0 at 5.4 eV, 6.3 at 6.3 eV and 2.1 at 8.9 eV.", "The mean index rises by 0.1036 from 656 to 486 nm, for an Abbe number of 12.5, which doesn't count, since the crystal absorbs at or near those wavelengths.", "Sunlight (AM1.5G) offers 10.9 mA/cm² above the band gap of 2.19 eV, of which a film 500 nm thick on a mirror, with no reflection at its front, absorbs 2.5 by direct transitions. With only the radiative loss of a perfect absorber with that gap, a film's efficiency would be 4.2%.", "The remaining notes are on the crystal's structure and ground state.", "The crystal's structure is within 0.1 Å of space group F-43m.", "The crystal's relaxation began in space group F-43m with 14 atoms in the primitive cell, and didn't keep that symmetry.", "Another structure of this formula, one from the Materials Project in space group R3m, lies 54 meV per atom below the crystal.", "In rougher runs, whose k-points may differ, another magnetic order lies only 1.6 meV per Ni or Fe atom above the one that is given, and has a gap in r²SCAN+U that is about 0.4 eV wider."]}, "run_times": {"this_property": ["HSE06 single point (14 atoms, 4×4×4 k-mesh, spin-polarised): 36 s on 16 vCPUs (AMD EPYC).", "r²SCAN+U single point with independent-particle optics (14 atoms, 400 k-points, 142 bands, k·p interpolation between the k-points, spin-polarised): 52 s on 16 vCPUs (AMD EPYC).", "r²SCAN+U single point with independent-particle optics (14 atoms, 400 k-points, 1 k-point for the optics, 45 empty bands, spin-polarised): 42 s on 16 vCPUs (AMD EPYC).", "Together these used 35 vCPU-minutes."]}}